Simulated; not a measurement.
{"series": "Wet etching by H₃PO₄, with 6 further water molecules: SiF₃ bound to SiH₃ through a bridge", "what_changes": "the bridge", "about": "These values are gathered from the members' own records, and the series may have further members that aren't given here. A pair of members is compared in the methods that have both. The methods disagree on it if two put it in opposite orders, each by more than any stated margin, and it's otherwise too close to tell if one is within that margin. Signs are counted likewise. A percentage is null where the mean size is within the margin. Agreement between methods doesn't show that they're right.", "quantities": [{"quantity": "the free-energy barrier at 25 °C, in kJ/mol, as the largest rise from the separate reactants, their complex or an intermediate", "methods_and_checks": ["Each cluster is a free molecule, whose name gives the bond that breaks after a dash, or as atoms 1 and 2 of its SMILES, and one step's rate isn't a film's etch rate. The functionals' values are def2-TZVPD single points by PySCF 2.15.1, in SMD water unless another continuum is named, on B3LYP-D4's structures, which a learned potential proposed, and with B3LYP-D4's vibrations. Any CCSD(T) is Psi4 1.11's DLPNO, with MP2's correction to the basis limit and ωB97M-V's solvation. The separate reactants are the cluster alone, and the etchant with its waters, each at 1 mol/L but for water, which is pure. Every method's barrier is along the path whose top is the lowest found by ωB97M-V, though it may start from a minimum beside that path, and every method's highest free energy is on that same path, which needn't be the lowest by the other methods. These calculations missed their check against measurements. ωB97M-V's barriers are 13 kJ/mol (17%) off on average for molecules in water, and order 49 of 53 clearly different pairs rightly, but its differences are about as far off as the measured ones are large. Against films' etch rates it's 27 kJ/mol (30%) off for Si, Ge and their compounds, and 44 (54%) too low for metals' oxides. It orders only 24 of 35 clear pairs of films rightly, and wrongly makes nitride faster than silica in dilute HF, and Ge slower than Si in H₂O₂."], "members": [{"member": "SiF₃–OSiH₃", "note": "Associative.", "ωB97M-V": 42.6, "PBE0-D3(BJ)": 48.0, "r²SCAN-D4": 39.2, "LC-ωPBE-D3(BJ)": 46.9, "ωB97M-V in C-PCM": 58.5}, {"member": "SiF₃–NHSiH₃", "note": "Associative.", "ωB97M-V": 44.0, "PBE0-D3(BJ)": 40.9, "r²SCAN-D4": 40.0, "LC-ωPBE-D3(BJ)": 45.7, "ωB97M-V in C-PCM": 52.5}, {"member": "SiF₃–N(SiH₃)₂", "note": "Associative.", "ωB97M-V": 36.7, "PBE0-D3(BJ)": 38.3, "r²SCAN-D4": 33.2, "LC-ωPBE-D3(BJ)": 32.4, "ωB97M-V in C-PCM": 50.8}], "agreement": {"margin": 4.0, "all methods": {"on_each_member's_sign": {"agree": 3, "disagree": 0}, "on_each_pair's_order": {"agree": 1, "disagree": 0, "too_close_to_tell": 2}}, "PBE0-D3(BJ) against ωB97M-V": {"on_each_member's_sign": {"agree": 3, "disagree": 0}, "on_each_pair's_order": {"agree": 1, "disagree": 0, "too_close_to_tell": 2}, "mean_difference": 1.3, "mean_absolute_difference_as_percent_of_the_mean_size": 8.2, "mean_absolute_difference_in_changes_between_members_as_percent_of_their_mean_size": 116.4}, "r²SCAN-D4 against ωB97M-V": {"on_each_member's_sign": {"agree": 3, "disagree": 0}, "on_each_pair's_order": {"agree": 2, "disagree": 0, "too_close_to_tell": 1}, "mean_difference": -3.63, "mean_absolute_difference_as_percent_of_the_mean_size": 8.8, "mean_absolute_difference_in_changes_between_members_as_percent_of_their_mean_size": 8.2}, "LC-ωPBE-D3(BJ) against ωB97M-V": {"on_each_member's_sign": {"agree": 3, "disagree": 0}, "on_each_pair's_order": {"agree": 2, "disagree": 0, "too_close_to_tell": 1}, "mean_difference": 0.567, "mean_absolute_difference_as_percent_of_the_mean_size": 8.4, "mean_absolute_difference_in_changes_between_members_as_percent_of_their_mean_size": 117.8}, "ωB97M-V in C-PCM against ωB97M-V": {"on_each_member's_sign": {"agree": 3, "disagree": 0}, "on_each_pair's_order": {"agree": 1, "disagree": 0, "too_close_to_tell": 2}, "mean_difference": 12.8, "mean_absolute_difference_as_percent_of_the_mean_size": 31.2, "mean_absolute_difference_in_changes_between_members_as_percent_of_their_mean_size": 101.4}}}, {"quantity": "the path's highest free energy above the separate reactants at 25 °C, in kJ/mol", "methods_and_checks": ["Each cluster is a free molecule, whose name gives the bond that breaks after a dash, or as atoms 1 and 2 of its SMILES, and one step's rate isn't a film's etch rate. The functionals' values are def2-TZVPD single points by PySCF 2.15.1, in SMD water unless another continuum is named, on B3LYP-D4's structures, which a learned potential proposed, and with B3LYP-D4's vibrations. Any CCSD(T) is Psi4 1.11's DLPNO, with MP2's correction to the basis limit and ωB97M-V's solvation. The separate reactants are the cluster alone, and the etchant with its waters, each at 1 mol/L but for water, which is pure. Every method's barrier is along the path whose top is the lowest found by ωB97M-V, though it may start from a minimum beside that path, and every method's highest free energy is on that same path, which needn't be the lowest by the other methods. These calculations missed their check against measurements. ωB97M-V's barriers are 13 kJ/mol (17%) off on average for molecules in water, and order 49 of 53 clearly different pairs rightly, but its differences are about as far off as the measured ones are large. Against films' etch rates it's 27 kJ/mol (30%) off for Si, Ge and their compounds, and 44 (54%) too low for metals' oxides. It orders only 24 of 35 clear pairs of films rightly, and wrongly makes nitride faster than silica in dilute HF, and Ge slower than Si in H₂O₂."], "members": [{"member": "SiF₃–OSiH₃", "ωB97M-V": 42.2, "PBE0-D3(BJ)": 48.0, "r²SCAN-D4": 37.8, "LC-ωPBE-D3(BJ)": 46.9, "ωB97M-V in C-PCM": 58.5}, {"member": "SiF₃–NHSiH₃", "ωB97M-V": 34.9, "PBE0-D3(BJ)": 38.5, "r²SCAN-D4": 31.2, "LC-ωPBE-D3(BJ)": 36.1, "ωB97M-V in C-PCM": 52.5}, {"member": "SiF₃–N(SiH₃)₂", "ωB97M-V": 36.7, "PBE0-D3(BJ)": 38.3, "r²SCAN-D4": 33.2, "LC-ωPBE-D3(BJ)": 32.4, "ωB97M-V in C-PCM": 50.8}], "agreement": {"margin": 4.0, "all methods": {"on_each_member's_sign": {"agree": 3, "disagree": 0}, "on_each_pair's_order": {"agree": 2, "disagree": 0, "too_close_to_tell": 1}}, "PBE0-D3(BJ) against ωB97M-V": {"on_each_member's_sign": {"agree": 3, "disagree": 0}, "on_each_pair's_order": {"agree": 2, "disagree": 0, "too_close_to_tell": 1}, "mean_difference": 3.67, "mean_absolute_difference_as_percent_of_the_mean_size": 9.7, "mean_absolute_difference_in_changes_between_members_as_percent_of_their_mean_size": 57.5}, "r²SCAN-D4 against ωB97M-V": {"on_each_member's_sign": {"agree": 3, "disagree": 0}, "on_each_pair's_order": {"agree": 2, "disagree": 0, "too_close_to_tell": 1}, "mean_difference": -3.87, "mean_absolute_difference_as_percent_of_the_mean_size": 10.2, "mean_absolute_difference_in_changes_between_members_as_percent_of_their_mean_size": 12.3}, "LC-ωPBE-D3(BJ) against ωB97M-V": {"on_each_member's_sign": {"agree": 3, "disagree": 0}, "on_each_pair's_order": {"agree": 2, "disagree": 0, "too_close_to_tell": 1}, "mean_difference": 0.533, "mean_absolute_difference_as_percent_of_the_mean_size": 9.0, "mean_absolute_difference_in_changes_between_members_as_percent_of_their_mean_size": 123.3}, "ωB97M-V in C-PCM against ωB97M-V": {"on_each_member's_sign": {"agree": 3, "disagree": 0}, "on_each_pair's_order": {"agree": 2, "disagree": 0, "too_close_to_tell": 1}, "mean_difference": 16.0, "mean_absolute_difference_as_percent_of_the_mean_size": 42.2, "mean_absolute_difference_in_changes_between_members_as_percent_of_their_mean_size": 47.9}}}, {"quantity": "the free energy of the whole reaction with the neutral reagent, between separate molecules with no explicit water at 25 °C, in kJ/mol", "methods_and_checks": ["Each cluster is a free molecule, whose name gives the bond that breaks after a dash, or as atoms 1 and 2 of its SMILES, and one step's rate isn't a film's etch rate. The functionals' values are def2-TZVPD single points by PySCF 2.15.1, in SMD water unless another continuum is named, on B3LYP-D4's structures, which a learned potential proposed, and with B3LYP-D4's vibrations. Any CCSD(T) is Psi4 1.11's DLPNO, with MP2's correction to the basis limit and ωB97M-V's solvation. The separate reactants are the cluster alone, and the etchant with its waters, each at 1 mol/L but for water, which is pure.", "Against eight measured equilibria, ωB97M-V's net reactions are 28 kJ/mol (109%) too favourable for the four in which HF replaces a borate's OH, and 6 (47%) off on average for the rest."], "members": [{"member": "SiF₃–OSiH₃", "ωB97M-V": 25.9, "PBE0-D3(BJ)": 25.7, "r²SCAN-D4": 24.9, "LC-ωPBE-D3(BJ)": 26.6, "CCSD(T)": 26.6, "ωB97M-V in C-PCM": 27.4}, {"member": "SiF₃–NHSiH₃", "ωB97M-V": -6.0, "PBE0-D3(BJ)": -4.5, "r²SCAN-D4": -9.4, "LC-ωPBE-D3(BJ)": -3.5, "CCSD(T)": -8.1, "ωB97M-V in C-PCM": -10.7}, {"member": "SiF₃–N(SiH₃)₂", "ωB97M-V": -13.8, "PBE0-D3(BJ)": -12.5, "r²SCAN-D4": -17.3, "LC-ωPBE-D3(BJ)": -10.6, "CCSD(T)": -16.5, "ωB97M-V in C-PCM": -17.0}], "agreement": {"margin": 4.0, "all methods": {"on_each_member's_sign": {"agree": 2, "disagree": 0, "too_close_to_tell": 1}, "on_each_pair's_order": {"agree": 3, "disagree": 0}}, "PBE0-D3(BJ) against ωB97M-V": {"on_each_member's_sign": {"agree": 3, "disagree": 0}, "on_each_pair's_order": {"agree": 3, "disagree": 0}, "mean_difference": 0.867, "mean_absolute_difference_as_percent_of_the_mean_size": 6.6, "mean_absolute_difference_in_changes_between_members_as_percent_of_their_mean_size": 4.3}, "r²SCAN-D4 against ωB97M-V": {"on_each_member's_sign": {"agree": 3, "disagree": 0}, "on_each_pair's_order": {"agree": 3, "disagree": 0}, "mean_difference": -2.63, "mean_absolute_difference_as_percent_of_the_mean_size": 17.3, "mean_absolute_difference_in_changes_between_members_as_percent_of_their_mean_size": 6.3}, "LC-ωPBE-D3(BJ) against ωB97M-V": {"on_each_member's_sign": {"agree": 2, "disagree": 0, "too_close_to_tell": 1}, "on_each_pair's_order": {"agree": 3, "disagree": 0}, "mean_difference": 2.13, "mean_absolute_difference_as_percent_of_the_mean_size": 14.0, "mean_absolute_difference_in_changes_between_members_as_percent_of_their_mean_size": 6.3}, "CCSD(T) against ωB97M-V": {"on_each_member's_sign": {"agree": 3, "disagree": 0}, "on_each_pair's_order": {"agree": 3, "disagree": 0}, "mean_difference": -1.37, "mean_absolute_difference_as_percent_of_the_mean_size": 12.0, "mean_absolute_difference_in_changes_between_members_as_percent_of_their_mean_size": 8.6}, "ωB97M-V in C-PCM against ωB97M-V": {"on_each_member's_sign": {"agree": 3, "disagree": 0}, "on_each_pair's_order": {"agree": 3, "disagree": 0}, "mean_difference": -2.13, "mean_absolute_difference_as_percent_of_the_mean_size": 20.6, "mean_absolute_difference_in_changes_between_members_as_percent_of_their_mean_size": 15.6}}}]}